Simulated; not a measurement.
{"formula": "YbPt3", "space_group": "Pm-3m", "property": "altermagnetism and spin splitting", "method": {"name": "r²SCAN", "program": "dft", "known_error": "Its classing of a given order agreed with a second analysis for all 137 antiferromagnets in our tests, so it is as sure as the calculated order and structure."}, "notes": ["The values leave out spin–orbit coupling.", "The remaining notes are on the crystal's structure and ground state.", "A real form can lie above another if it is made at high pressure or temperature. DFT can also misrank two forms, as r²SCAN puts rutile above anatase, and hcp Co above bcc.", "r²SCAN binds trivalent Yb too weakly, by about 0.6 eV for each Yb atom beyond its usual error, and divalent YbCl₂ by 0.4, in our tests against measurement. It also puts Yb's filled 4f levels too high, which narrows the gap of a compound of divalent Yb or closes it.", "r²SCAN can give a metal moments that are too large, or that the real one lacks, and can choose the wrong order."], "values": {"is_altermagnet": false}, "structure": {"cell": {"a": 4.069}, "sites": [["Yb", "1a", 0, 0, 0], ["Pt", "3c", 0, 0.5, 0.5]], "relaxed_in": "r²SCAN", "starting_structure": "a measured one from the Crystallography Open Database"}, "ground_state": {"method": "r²SCAN", "program": "dft", "energy_above_hull_meV_per_atom": 41, "magnetic_order": "antiferromagnetic"}, "notes_on_the_results": {"notes": ["In the calculated order, spins are opposed in 1/3 of the Yb–Yb pairs at 4.07 Å and in 2/3 at 5.75 Å. The real crystal's pattern can be another.", "It isn't an altermagnet, since a translation takes one spin's atoms to the other's, which makes the two spins' bands the same at every k-point. None of the orders that were searched is one.", "The remaining notes are on the crystal's structure and ground state.", "The crystal lies 41 meV per atom above another structure of this formula, one built by analogy in space group R-3m."]}}